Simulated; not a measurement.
{"formula": "Ba(O2)2", "space_group": "C2", "property": "refractive index and optical absorption", "method": {"name": "r²SCAN by independent particles, moved to HSE06's gap, without excitons, local fields, phonons or spin–orbit coupling", "program": "dft", "known_error": "We have no test on magnets, and in our tests on 54 other crystals with direct gaps over 1.2 eV, it missed the refractive index measured below the gap by 3% on average."}, "notes": ["The onsets share the error of HSE06's gap. We have no test on such magnets, and in our tests on 44 magnetic insulators of 3d metals HSE06 missed the measured gap by 0.7 eV on average.", "The remaining notes are on the crystal's structure and ground state.", "Where the moments lie on non-metals, the gap in r²SCAN can be far narrower than a hybrid functional's.", "r²SCAN can choose the wrong magnetic order, or give one to a crystal that really has none."], "caution": "Some of these results are doubtful; see the notes after them.", "values": {"refractive_index_at_long_wavelengths": 1.84, "electronic_permittivity": 3.37, "refractive_index_at_589_nm": 2.05, "refractive_index_at_589_nm_by_polarisation": {"at 51° from a": 1.86, "at 32° from c": 2.09, "along b": 2.17}, "birefringence_at_long_wavelengths": 0.218, "birefringence_at_589_nm": 0.31, "abbe_number": null, "onset_of_direct_absorption_at_1_per_μm_eV": 2.37, "onset_above_band_gap_eV": 0.03, "onset_of_direct_absorption_at_10_per_μm_eV": 2.6, "direct_absorption_at_589_nm_per_μm": 0, "efficiency_of_an_ideal_solar_cell_0.5_μm_thick_by_direct_absorption_percent": 14.6}, "structure": {"cell": {"a": 8.294, "b": 4.441, "c": 4.421, "beta": 108.78}, "sites": [["Ba", "2a", 0, 0, 0], ["O", "4c", 0.1447, 0.4906, 0.7877], ["O", "4c", 0.1879, 0.2605, 0.6395]], "relaxed_in": "r²SCAN", "starting_structure": "a calculated one from the Alexandria database"}, "ground_state": {"method": "r²SCAN", "program": "dft", "energy_above_hull_meV_per_atom": 86, "magnetic_order": "antiferromagnetic"}, "notes_on_the_results": {"notes": ["Every transition is moved up by 1.66 eV, which makes the least direct gap 2.36 eV, as in HSE06. The band gap in HSE06 is 2.34 eV, and without phonons nothing is absorbed between the two.", "The transition across r²SCAN's least direct gap is forbidden or nearly so: its Kane energy 2|p|²/m is under 0.01 eV. No transition at that point up to 3.0 eV higher has a mean Kane energy of 1 eV.", "The polarisations' onsets lie close together: their spread, from where one reaches 1 per μm to where all do, is 0.02 eV.", "Up to 9 eV, the mean ε₂, smoothed, has peaks of 4.1 at 2.8 eV, 2.1 at 4.1 eV and 3.9 at 7.3 eV.", "The mean index rises by 0.3999 from 656 to 486 nm, for an Abbe number of 2.6, which doesn't count, since the crystal absorbs at or near those wavelengths.", "Sunlight (AM1.5G) offers 8.4 mA/cm² above the band gap of 2.34 eV, of which a film 500 nm thick on a mirror, with no reflection at its front, absorbs 7.8. With only the radiative loss of a perfect absorber with that gap, a film's efficiency would be 14.6%. That is as uncertain as the absorption near the edge.", "The shift exceeds the gap that it corrects, so the strength of the absorption near the edge is uncertain. Where that absorption is strong, the index is uncertain too, even at long wavelengths. In a magnet one shift for all transitions is crude, and those within an ion's own shell, which colour many such crystals, are missing. Local fields, which are strong in a molecule or a molecular ion, would lower the index most along its bonds, and can halve the birefringence."]}, "run_times": {"this_property": ["HSE06 single point with band energies (10 atoms, 60 k-points, bands at 5 k-points, spin-polarised): 42 s on 16 vCPUs (AMD EPYC).", "r²SCAN single point with independent-particle optics, 2 runs (10 atoms, 576 k-points, spin-polarised): 29 s (1 k-point for the optics, 24 empty bands) and 11 min (43 empty bands) on 16 vCPUs (AMD EPYC).", "Together these used 3.3 vCPU-hours."]}}